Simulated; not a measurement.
{"formula": "La3Cu3Au", "space_group": "Imm2", "property": "electric field gradients and quadrupole couplings", "method": {"name": "r²SCAN", "program": "dft", "known_error": "These runs use the DFT code's usual PAW data, as the ground state did."}, "notes": ["The gradients are for atoms at rest. Vzz is the tensor's principal value of largest size. A coupling is the size of eQVzz/h, for the isotope's tabulated quadrupole moment Q (Stone, IAEA, INDC(NDS)-0833, 2021). A site's number counts its element's sites in the structure's order.", "Spin–orbit coupling is left out, which can move the gradients at and beside Au. In our tests it moved some heavy elements' by next to nothing, and Bi's in Bi₂Se₃ by over half.", "The gradients are those of the magnetic state, whose order, uneven filling of the orbitals or slight distortion can give a site a gradient or an asymmetry that the structure's symmetry forbids. Where it makes a site's atoms differ, the largest is given. An NQR line leaves out the hyperfine field of that order, which would split it."], "caution": "Some of these results are doubtful; see the notes after them.", "values": {"sites": {"La1": {"Vzz_1e21_V_per_m2": 3.27, "asymmetry": 0.52, "isotope": "139La", "quadrupole_coupling_size_MHz": 16.3, "highest_NQR_line_MHz": 3.4}, "La2": {"Vzz_1e21_V_per_m2": 1.82, "asymmetry": 0.39, "isotope": "139La", "quadrupole_coupling_size_MHz": 9.04, "highest_NQR_line_MHz": 1.91}, "La3": {"Vzz_1e21_V_per_m2": -2.56, "asymmetry": 0.94, "isotope": "139La", "quadrupole_coupling_size_MHz": 12.7, "highest_NQR_line_MHz": 2.47}, "Cu1": {"Vzz_1e21_V_per_m2": 5.44, "asymmetry": 0.17, "isotope": "63Cu", "quadrupole_coupling_size_MHz": 28.9, "highest_NQR_line_MHz": 14.5}, "Cu2": {"Vzz_1e21_V_per_m2": 5.88, "asymmetry": 0.52, "isotope": "63Cu", "quadrupole_coupling_size_MHz": 31.3, "highest_NQR_line_MHz": 16.3}, "Cu3": {"Vzz_1e21_V_per_m2": 6.59, "asymmetry": 0.01, "isotope": "63Cu", "quadrupole_coupling_size_MHz": 35.1, "highest_NQR_line_MHz": 17.5}, "Au": {"Vzz_1e21_V_per_m2": 29.8, "asymmetry": 0.4, "Vzz_axis": "along a", "isotope": "197Au", "quadrupole_coupling_size_MHz": 394, "highest_NQR_line_MHz": 202}}}, "structure": {"cell": {"a": 3.914, "b": 4.326, "c": 19.998}, "sites": [["La", "2a", 0, 0, 0], ["La", "2a", 0, 0, 0.3695], ["La", "2b", 0, 0.5, 0.1804], ["Cu", "2a", 0, 0, 0.551], ["Cu", "2a", 0, 0, 0.8243], ["Cu", "2b", 0, 0.5, 0.6146], ["Au", "2b", 0, 0.5, 0.7461]], "relaxed_in": "r²SCAN", "starting_structure": "a calculated one from the Alexandria database"}, "ground_state": {"method": "r²SCAN", "program": "dft", "energy_above_hull_meV_per_atom": 51, "magnetic_order": "ferromagnetic", "kind_of_order_is_decided_in_this_method": false}, "notes_on_the_results": {"notes": ["By Löwdin's projections in the DFT code, Au's d orbitals hold 9.60 electrons, and dxy + dx²−y² − (dxz + dyz)/2 − dz² is 0.00, with z along the axis of Vzz. These counts move charge from anions to cations, so they compare only between sites with like neighbours, and to about 0.03 electron. A positive imbalance makes Vzz more positive, but uneven p orbitals, which aren't counted, often outweigh it.", "The gradient at Au is less sure than the known error says. Those of linear gold(I) were 11 to 38% too small, and those of square-planar gold(III) up to 1.9 mm/s off, most of all where the measured one is near zero.", "At La1, La2, La3, Cu1, Cu2 and Cu3, a coarser mesh of k-points may change the gradient by up to a quarter, or by 0.04 × 10²¹ V/m² where it is small.", "Where the asymmetry is near 1, Vzz's sign and axis say little.", "The remaining notes are on the crystal's structure and ground state.", "The magnetic order is undecided, since a rougher run with opposed spins, which are slight within the atomic spheres, ended near or below parallel spins and wasn't followed up. DFT often gives a metal weak moments that the real one lacks, so this one's may not be real."]}, "run_times": {"this_property": ["r²SCAN single point with electric field gradients (7 atoms, 2,352 k-points, spin-polarised): 4.4 min on 16 vCPUs (Intel Xeon).", "r²SCAN single point with electric field gradients on a coarser k-mesh as a check (7 atoms, 1,296 k-points, spin-polarised): 2.2 min on 16 vCPUs (Intel Xeon).", "r²SCAN single point (7 atoms, 560 k-points, spin-polarised): 81 s on 16 vCPUs (AMD EPYC).", "Together these used 2.1 vCPU-hours."]}}